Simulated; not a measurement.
{"formula": "SnS", "space_group": "Cmcm", "property": "lattice thermal conductivity", "of": {"temperature_K": 300}, "method": {"name": "harmonic phonons by finite displacements in r²SCAN+rVV10", "program": "Our DFT code for the forces and phonopy 4.13 for the interpolation, with our own scripts for the force constants and sums", "known_error": "In our tests of r²SCAN, 11 of 136 crystals with a measured structure had an imaginary mode, and in 7 crystals whose lowest mode was at 20i to 73i cm⁻¹, VASP's lay within 9 cm⁻¹ of it."}, "notes": ["The values leave out spin–orbit coupling.", "The remaining notes are on the crystal's structure and ground state.", "A real form can lie above another if it is made at high pressure or temperature. DFT can also misrank two forms, as r²SCAN puts rutile above anatase, and hcp Co above bcc."], "caution": "Some of these results are doubtful; see the notes after them.", "structure": {"cell": {"a": 4.062, "b": 11.565, "c": 4.063}, "sites": [["Sn", "4c", 0, 0.1251, 0.25], ["S", "4c", 0, 0.3476, 0.25]], "relaxed_in": "r²SCAN+rVV10", "starting_structure": "a measured one from the Crystallography Open Database"}, "values": {"conductivity_W_per_m_K": null}, "ground_state": {"method": "r²SCAN+rVV10", "program": "our DFT code", "energy_above_hull_meV_per_atom": 23, "magnetic_order": "none"}, "notes_on_the_results": {"notes": ["No conductivity was calculated, since the Boltzmann equation needs every phonon to be real.", "There are imaginary modes at 3 of the 6 wavevectors that were calculated. The lowest calculated mode is 94i cm⁻¹ at Γ. It has 79% of its kinetic energy on S and 21% on Sn, and moves the atoms mostly along c. S moves furthest. So the crystal would distort at 0 K, unless zero-point motion prevents it. Heat can make such a structure stable, which harmonic phonons can't show.", "The remaining notes are on the crystal's structure and ground state.", "The crystal lies 23 meV per atom above another structure of this formula, a measured one (COD 8104281) in space group Pnma.", "In r²SCAN+rVV10, a gap as narrow as this crystal's is often half the real one, or less."]}, "run_times": {"this_property": ["Our DFT code, r²SCAN+rVV10 single point (4 atoms, 576 k-points): 9 s on 4 vCPUs (AMD EPYC).", "Our DFT code, r²SCAN+rVV10 single point, 20 runs: from 6 s (4 atoms, 576 k-points) to 14 s (8 atoms, 288 k-points) on 16 vCPUs (AMD EPYC), summing to 3.4 min.", "Our DFT code, r²SCAN DFPT permittivity and Born charges with their ground state (4 atoms, 240 k-points, 750-point k-mesh for the density and further k-points of its own for the field's response): 81 s on 4 vCPUs (AMD EPYC).", "phonopy, phonon spectrum and thermal properties from given force constants (4 atoms): 1 s on 4 vCPUs (AMD EPYC).", "phonopy, phonon density of states from given force constants (4 atoms): 2 s on 4 vCPUs (AMD EPYC).", "Together these used 61 vCPU-minutes."]}}